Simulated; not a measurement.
{"material": "monolayer h-BN on ZrSiSe", "family": "monolayer boron nitride on conductors", "design": {"channel": "h-BN", "contact": "ZrSiSe", "face": null}, "system": "monolayer h-BN on ZrSiSe", "channel": "h-BN", "contact": "ZrSiSe", "contact_structure": "ZrSiS type", "contact_face": "(001)", "method": "One unstrained sheet on a slab of the contact, relaxed in r²SCAN+rVV10 by our DFT code, with 0.1 eV of Gaussian smearing, from a structure that the learned potential PET-MAD had chosen and relaxed. The free sheet's HSE06 band edges, with spin–orbit shifts from r²SCAN in VASP, are placed by the electrostatic potential at the sheet's innermost atoms. The values are the cells' weighted mean.", "check_against_measurements": {"summary": "Against published spectra on nine clean conductors (graphite, and faces of Cu, Ni, Pt, Ir, Rh and Ru, such as those of Fernandez et al.), the hole barriers were all too low, by 0.49 eV on average. The change from one contact to another was 0.40 eV off (root mean square), against 0.93 for predicting no change, or 0.39 against 0.52 without Ni. Rh counts at the upper of its two bands, and Ru at an upper band that was read by eye from a figure of Brugger et al. (2008). With the value that they state, the change is 1.14 eV off, against 1.44. A tenth measured contact gave no result. The other properties, the metallic compounds and the layered conductors but graphite weren't compared. These figures are from single relaxations, with no second start close to the contact.", "properties": {"hole barrier": {"bar": "missed, with an error in a change of 1.14 eV if Ru counts at its source's own value, against a bar of 0.40 and 1.44 for predicting no change, though the least resolved change rests on the 0.40 eV that its upper band gives", "least_change_taken_as_resolved": "0.4 eV"}}}, "known_limit": "A grown sheet's large moiré, with its tightly and loosely bound regions, isn't represented. Free h-BN's calculated conduction edge lies at Γ and near the vacuum level, so it is probably a diffuse state outside the sheet, which a contact would move. It was shifted rigidly all the same. The barrier to the sheet's own band at K is about 0.5 eV higher.", "limits": "This is an ideal, clean and static contact to an undoped sheet, unlike a metal that is evaporated straight onto one. The free sheet's edges are moved rigidly, which leaves out the contact's screening of the gap and the mixing of their states. Barriers read from transistors can be far lower. Only pure Fe, Co and Ni have spin, and no charge density wave is looked for, though a contact's free top layer can relax into one. The sheet can shift one thin slab's work function by up to about 0.3 eV.", "definitions": "The electron barrier is the sheet's conduction edge less the Fermi level, and the hole barrier the Fermi level less its valence edge. The spacing is between the two facing planes of atoms. The work of separation parts the two without letting either relax.", "free_sheet": {"structure": "honeycomb", "lattice_A": [2.499, 2.499], "ionisation_energy_eV": 6.576, "electron_affinity_eV": 0.955}, "values": {"electron_barrier_eV": 3.721, "hole_barrier_eV": 1.9, "work_function_of_slab_underside_eV": 4.9, "vacuum_level_change_on_adding_sheet_eV": -0.177, "rigid_work_of_separation_J_per_m2": 0.27, "spacing_between_outer_planes_A": 3.459}, "cells": [{"contact_thickness": "2 layers", "contact_strains": [0.0166, -0.0218], "area_A2": 64.92, "weight": 1, "values": {"electron_barrier_eV": 3.721, "hole_barrier_eV": 1.9, "work_function_of_slab_underside_eV": 4.9, "vacuum_level_change_on_adding_sheet_eV": -0.177, "rigid_work_of_separation_J_per_m2": 0.27, "spacing_between_outer_planes_A": 3.459}, "largest_force_eV_per_A": 0.024, "structure_from_learned_potential": {"cell_A": [[4.999, 0.0, 0.0], [-2.499, 12.987, 0.0], [0.0, 0.0, 32.721]], "symbols": ["B", "N", "B", "N", "B", "N", "B", "N", "B", "N", "B", "N", "B", "N", "B", "N", "B", "N", "B", "N", "B", "N", "B", "N", "Se", "Se", "Se", "Se", "Se", "Zr", "Zr", "Zr", "Zr", "Zr", "Si", "Si", "Si", "Si", "Si", "Si", "Si", "Si", "Si", "Si", "Zr", "Zr", "Zr", "Zr", "Zr", "Se", "Se", "Se", "Se", "Se", "Se", "Se", "Se", "Se", "Se", "Zr", "Zr", "Zr", "Zr", "Zr", "Si", "Si", "Si", "Si", "Si", "Si", "Si", "Si", "Si", "Si", "Zr", "Zr", "Zr", "Zr", "Zr", "Se", "Se", "Se", "Se", "Se"], "positions_A": [[3.011, 12.407, 25.65], [3.012, 13.851, 25.628], [5.512, 12.406, 25.652], [5.511, 13.85, 25.609], [4.261, 14.572, 25.613], [4.26, 16.016, 25.627], [3.011, 16.737, 25.63], [3.011, 18.18, 25.674], [1.762, 18.901, 25.654], [1.762, 20.344, 25.673], [6.761, 14.571, 25.606], [6.76, 16.016, 25.603], [5.51, 16.737, 25.614], [5.51, 18.18, 25.631], [4.26, 18.901, 25.669], [4.262, 20.343, 25.707], [3.013, 21.065, 25.707], [3.011, 22.507, 25.721], [1.762, 23.229, 25.691], [1.761, 24.673, 25.672], [5.511, 21.065, 25.686], [5.511, 22.508, 25.692], [4.26, 23.229, 25.7], [4.261, 24.672, 25.676], [2.501, 2.594, 22.209], [-0.001, -0.004, 22.21], [2.498, 7.791, 22.218], [0.001, 5.192, 22.213], [0.004, 10.39, 22.218], [0.002, 2.596, 21.081], [0.001, 12.987, 21.079], [0.0, 7.791, 21.08], [2.501, 5.194, 21.082], [2.505, 10.388, 21.08], [1.25, 1.297, 18.934], [1.251, 11.686, 18.934], [1.25, 6.492, 18.934], [3.749, 3.895, 18.934], [-1.248, 9.09, 18.934], [1.25, 3.897, 18.935], [3.751, 1.298, 18.934], [1.252, 9.091, 18.935], [-1.249, 6.494, 18.934], [-1.248, 11.688, 18.933], [2.499, 2.598, 16.776], [0.0, 0.0, 16.776], [2.499, 7.792, 16.776], [0.0, 5.195, 16.776], [0.0, 10.39, 16.776], [0.0, 2.598, 15.725], [0.0, 12.987, 15.725], [0.0, 7.792, 15.725], [2.499, 5.195, 15.725], [2.499, 10.39, 15.725], [2.499, 2.598, 13.512], [0.0, 0.0, 13.512], [2.499, 7.792, 13.512], [0.0, 5.195, 13.512], [0.0, 10.39, 13.512], [0.0, 2.598, 12.462], [0.0, 12.987, 12.462], [0.0, 7.792, 12.462], [2.499, 5.195, 12.462], [2.499, 10.39, 12.462], [1.25, 1.299, 10.298], [1.25, 11.689, 10.298], [1.25, 6.494, 10.298], [3.749, 3.896, 10.298], [-1.25, 9.091, 10.298], [1.25, 3.896, 10.298], [3.749, 1.299, 10.298], [1.25, 9.091, 10.298], [-1.25, 6.494, 10.298], [-1.25, 11.689, 10.298], [2.499, 2.598, 8.146], [0.0, 0.0, 8.146], [2.499, 7.792, 8.146], [0.0, 5.195, 8.146], [0.0, 10.39, 8.146], [0.0, 2.598, 7.0], [0.0, 12.987, 7.0], [0.0, 7.792, 7.0], [2.499, 5.195, 7.0], [2.499, 10.39, 7.0]]}, "structure_after_dft": {"cell_A": [[4.999, 0.0, 0.0], [-2.499, 12.987, 0.0], [0.0, 0.0, 32.721]], "symbols": ["B", "N", "B", "N", "B", "N", "B", "N", "B", "N", "B", "N", "B", "N", "B", "N", "B", "N", "B", "N", "B", "N", "B", "N", "Se", "Se", "Se", "Se", "Se", "Zr", "Zr", "Zr", "Zr", "Zr", "Si", "Si", "Si", "Si", "Si", "Si", "Si", "Si", "Si", "Si", "Zr", "Zr", "Zr", "Zr", "Zr", "Se", "Se", "Se", "Se", "Se", "Se", "Se", "Se", "Se", "Se", "Zr", "Zr", "Zr", "Zr", "Zr", "Si", "Si", "Si", "Si", "Si", "Si", "Si", "Si", "Si", "Si", "Zr", "Zr", "Zr", "Zr", "Zr", "Se", "Se", "Se", "Se", "Se"], "positions_A": [[3.013, 12.41, 25.633], [3.014, 13.854, 25.645], [5.513, 12.409, 25.628], [5.513, 13.853, 25.62], [4.263, 14.575, 25.642], [4.263, 16.018, 25.666], [3.014, 16.739, 25.665], [3.014, 18.181, 25.693], [1.765, 18.902, 25.663], [1.764, 20.346, 25.654], [6.763, 14.574, 25.631], [6.763, 16.017, 25.635], [5.513, 16.738, 25.648], [5.513, 18.181, 25.648], [4.262, 18.903, 25.677], [4.263, 20.346, 25.685], [3.014, 21.068, 25.669], [3.013, 22.51, 25.666], [1.764, 23.232, 25.641], [1.763, 24.676, 25.634], [5.512, 21.067, 25.654], [5.512, 22.511, 25.639], [4.262, 23.232, 25.645], [4.263, 24.675, 25.636], [2.5, 2.596, 22.192], [0.0, -0.002, 22.19], [2.5, 7.793, 22.192], [-0.001, 5.195, 22.193], [-0.0, 10.391, 22.191], [-0.0, 2.597, 21.065], [0.0, 12.987, 21.062], [0.0, 7.793, 21.062], [2.499, 5.195, 21.065], [2.5, 10.39, 21.061], [1.25, 1.299, 18.917], [1.25, 11.689, 18.916], [1.25, 6.493, 18.917], [3.749, 3.896, 18.918], [-1.25, 9.091, 18.916], [1.25, 3.896, 18.918], [3.75, 1.299, 18.918], [1.25, 9.091, 18.917], [-1.25, 6.493, 18.918], [-1.25, 11.689, 18.917], [2.499, 2.598, 16.758], [0.0, 0.0, 16.758], [2.499, 7.792, 16.758], [0.0, 5.195, 16.758], [0.0, 10.39, 16.758], [0.0, 2.598, 15.713], [0.0, 12.987, 15.713], [0.0, 7.792, 15.713], [2.499, 5.195, 15.713], [2.499, 10.39, 15.713], [2.499, 2.598, 13.522], [0.0, 0.0, 13.522], [2.499, 7.792, 13.522], [0.0, 5.195, 13.522], [0.0, 10.39, 13.522], [0.0, 2.598, 12.478], [0.0, 12.987, 12.478], [0.0, 7.792, 12.478], [2.499, 5.195, 12.478], [2.499, 10.39, 12.478], [1.25, 1.299, 10.319], [1.25, 11.689, 10.319], [1.25, 6.494, 10.319], [3.749, 3.896, 10.319], [-1.25, 9.091, 10.319], [1.25, 3.896, 10.319], [3.749, 1.299, 10.319], [1.25, 9.091, 10.319], [-1.25, 6.494, 10.319], [-1.25, 11.689, 10.319], [2.499, 2.598, 8.172], [0.0, 0.0, 8.172], [2.499, 7.792, 8.172], [0.0, 5.195, 8.172], [0.0, 10.39, 8.172], [0.0, 2.598, 7.04], [0.0, 12.987, 7.04], [0.0, 7.792, 7.04], [2.499, 5.195, 7.04], [2.499, 10.39, 7.04]]}}], "run_times": ["starting structure from the learned potential PET-MAD (84 atoms): 55 s on 16 vCPUs (AMD EPYC).", "r²SCAN+rVV10 relaxation in our DFT code (84 atoms): 164 s on 16 vCPUs (AMD EPYC).", "r²SCAN+rVV10 single point in our DFT code (84 atoms): 152 s on 60 vCPUs (AMD EPYC).", "r²SCAN+rVV10 single points on the whole and its two parts in our DFT code (84 atoms): 141 s on 16 vCPUs (AMD EPYC)."]}